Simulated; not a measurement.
{"formula": "K2NiF4", "space_group": "I4/mmm", "property": "dielectric response", "method": {"name": "r²SCAN+U (U = 2.4 eV on Ni) finite displacements for the vibrations and the Born charges, by forces and Berry phases, and HSE06 perturbation theory for the electronic permittivity, at 0 K, in its magnetic order and averaged over that order's domains", "program": "dft", "known_error": "In our tests of this method on magnetic insulators in which HSE06 gave a value, most of them with a U, the electronic permittivity was typically 5% from the measured one (12 crystals, whose mean errors reached 10%), and the static one typically 7% (15, many measured at room temperature, whose mean errors reached 21%)."}, "notes": ["Perturbation theory here doesn't take r²SCAN with spin, so the electronic permittivity is HSE06's, on the same structure.", "The indices and the reflectance, at normal incidence, hold well below the gap and above the vibrations, and the polarisability is by Clausius and Mossotti's relation. A single permittivity is a mean over directions, and the single index and the reflectance follow from the mean electronic permittivity. The principal indices are listed lowest first, and the birefringence is their spread.", "Tensors have x along a and y in the plane of a and b, and a Born tensor is that of the atom at its site's listed position, with a row for each direction of the field. An element's sites are numbered in the structure's order.", "The listed frequencies are harmonic, at Γ and transverse, with each degenerate set given once. Stability away from Γ wasn't calculated.", "The remaining notes are on the crystal's structure and ground state.", "In our tests on five chlorides and bromides, the gap in r²SCAN with a U was up to 1.5 eV too narrow. We have tested no fluoride, whose gap may be several eV too narrow.", "r²SCAN+U can choose the wrong magnetic order, or give one to a crystal that really has none."], "structure": {"cell": {"a": 4.01, "c": 13.039}, "sites": [["K", "4e", 0, 0, 0.3548], ["Ni", "2a", 0, 0, 0], ["F", "4c", 0, 0.5, 0], ["F", "4e", 0, 0, 0.1539]], "relaxed_in": "r²SCAN+U (U = 2.4 eV on Ni)", "starting_structure": "a measured one from the Crystallography Open Database"}, "values": {"static_permittivity": 5.96, "electronic_permittivity": 2.1, "ionic_permittivity": 3.86, "refractive_index": 1.45, "principal_refractive_indices": [1.44, 1.453, 1.453], "birefringence": 0.013, "reflectance_below_the_gap": 0.034, "electronic_polarisability_Å3_per_formula_unit": 6.71, "static_permittivity_tensor": [[6.58, 0, 0], [0, 6.58, 0], [0, 0, 4.72]], "electronic_permittivity_tensor": [[2.11, 0, 0], [0, 2.11, 0], [0, 0, 2.07]], "born_charges_e": [{"site": "K", "mean": 1.17, "tensor": [[1.15, 0, 0], [0, 1.15, 0], [0, 0, 1.21]]}, {"site": "Ni", "mean": 2.05, "tensor": [[2.13, 0, 0], [0, 2.13, 0], [0, 0, 1.89]]}, {"site": "F1", "mean": -1.1, "tensor": [[-0.84, 0, 0], [0, -1.73, 0], [0, 0, -0.74]]}, {"site": "F2", "mean": -1.09, "tensor": [[-0.93, 0, 0], [0, -0.93, 0], [0, 0, -1.42]]}], "infrared_active_frequencies_cm-1": [130, 172, 181, 241, 283, 378, 456], "permittivity_that_each_adds": [1.87, 0.52, 0.11, 0.71, 0.06, 0.3, 0.28], "other_optical_frequencies_cm-1": [111, 165, 187, 210, 376], "highest_polar_longitudinal_frequency_cm-1": 512}, "measured": ["The measured refractive index is 1.432, with very low double refraction, on a powder (Swanson et al., NBS Monograph 25, Section 10, 1972).", "An index that is measured with visible or near-infrared light lies above its long-wavelength limit, and the more so the nearer the light is to the gap."], "ground_state": {"method": "r²SCAN+U", "program": "dft", "energy_above_hull_meV_per_atom": 0, "magnetic_order": "antiferromagnetic"}, "notes_on_the_results": {"notes": ["Of the 3.86 that the ions add to the mean permittivity, 1.87 comes from the vibration at 130 cm⁻¹ (kinetic energy 62% K, 21% F and 17% Ni), 0.71 from that at 241 cm⁻¹ (70% F and 30% Ni) and 0.52 from that at 172 cm⁻¹ (63% K, 19% F and 18% Ni). The polar vibrations' mean frequency, weighted by what each adds and taken over inverse squares, is 161 cm⁻¹.", "The lowest optical vibration's kinetic energy is 96% K, and the highest one's 83% F and 17% Ni.", "The structure's symmetry forbids piezoelectricity.", "For comparison, the crystal was relaxed again and calculated wholly in PBEsol, with a U of 6.2 eV on Ni. Its volume there is 0.2% smaller. Its gap on the k-mesh is then 5.22 eV. That gives a mean electronic permittivity of 2.25 and a static one of 6.94, with the lowest vibration at 104 cm⁻¹. That relaxation, and any run in PBEsol with phonons or Berry phases, count in this record's times, but not in its values."]}, "run_times": {"this_property": ["r²SCAN+U finite-difference Γ-point phonons with their ground state (14 atoms, 48 k-points, spin-polarised): 45 s on 16 vCPUs (AMD EPYC).", "r²SCAN+U single point with Berry-phase polarisation, 8 runs (14 atoms, 4×4×4 k-mesh, spin-polarised): 13 to 27 s each on 4 vCPUs (AMD EPYC), summing to 3.1 min.", "r²SCAN+U single point with Berry-phase polarisation, 3 runs (14 atoms, 4×4×4 k-mesh, spin-polarised): 11 to 13 s each on 16 vCPUs (AMD EPYC), summing to 35 s.", "HSE06 single point (14 atoms, 16 k-points, spin-polarised): 14 s on 16 vCPUs (AMD EPYC).", "HSE06 DFPT permittivity and Born charges with their ground state (14 atoms, 16 k-points, further k-points of its own for the field's response, spin-polarised): 1.7 min on 16 vCPUs (AMD EPYC).", "PBEsol+U single point, 2 runs (14 atoms, spin-polarised): 12 s (48 k-points) and 16 s (200 k-points) on 4 vCPUs (AMD EPYC).", "PBEsol+U relaxation (14 atoms, 48 k-points, spin-polarised, 5 steps): 14 s on 4 vCPUs (AMD EPYC).", "PBEsol+U single point with band energies (14 atoms, 200 k-points, bands at 60 k-points, spin-polarised): 13 s on 16 vCPUs (AMD EPYC).", "PBEsol+U single point with band energies (14 atoms, 200 k-points, bands at 17 k-points, spin-polarised): 21 s on 4 vCPUs (AMD EPYC).", "PBEsol+U DFPT Γ-point phonons, permittivity and Born charges with their ground state (14 atoms, 48 k-points, further k-points of its own for the field's response, spin-polarised): 41 s on 16 vCPUs (AMD EPYC).", "Together these used 83 vCPU-minutes."]}}